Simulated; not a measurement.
{"formula": "LaRhTe", "space_group": "P3m1", "property": "Bader charges", "method": {"name": "r²SCAN, with Bader's analysis of the density", "program": "our DFT code", "known_error": "In our tests on over 100 crystals, our DFT code's and VASP's mean charges of an element differed by 0.01 e in the median, and by about 0.3 e at most, in perchlorates, where our DFT code's match a calculation with all the electrons."}, "notes": ["A Bader charge is not an oxidation state: in a salt it's usually smaller, and in an alloy it also counts how the atoms share the space.", "Our own script averages the atoms' charges, and gives any maximum of the density on a bond between two like atoms of a non-metal or metalloid to those atoms.", "Electrons between the atoms, as in an electride, count as an atom's unless the density has a maximum there.", "The values leave out spin–orbit coupling."], "structure": {"cell": {"a": 4.531, "c": 4.154}, "sites": [["La", "1a", 0, 0, 0], ["Rh", "1b", "1/3", "2/3", 0.446], ["Te", "1c", "2/3", "1/3", 0.5054]], "relaxed_in": "r²SCAN", "starting_structure": "a calculated one from the Alexandria database"}, "values": {"mean_charges_e": {"La": 1.59, "Rh": -0.89, "Te": -0.7}, "mean_basin_volumes_Å3": {"La": 22.0, "Rh": 23.7, "Te": 28.1}}, "ground_state": {"method": "r²SCAN", "program": "our DFT code", "energy_above_hull_meV_per_atom": 18, "magnetic_order": "none"}, "run_times": {"this_property": ["Our DFT code, r²SCAN single point with Bader charges (3 atoms, 3,600 k-points): 31 s on 4 vCPUs (AMD EPYC)."]}}